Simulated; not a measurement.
{"formula": "HfZrRhCu", "space_group": "F-43m", "property": "orbital make-up of the electronic states", "method": {"name": "r²SCAN, with Löwdin's projections of the states", "program": "our DFT code", "known_error": "In our tests on 61 crystals, our DFT code and VASP agreed within 0.05 eV on a centre and 1 point on a share nine times in ten, but another choice of orbitals often changes a share by 10 to 60% of itself, and typically moves a centre by 0.1 eV, or by 0.3 for an early metal's d and 0.7 for a metal's p."}, "notes": ["Our DFT code projects the states on free atoms' orbitals, made orthogonal by Löwdin's method, and our own script averages over energy, so counts and shares are approximate.", "A shell's centre is the mean energy of the middle 80% of its filled states, over all its element's atoms, and its marks are the means around their 10% and 90% points. Its count includes its share of the bonds, so a formally empty shell has one too.", "Energies are from the Fermi level, and states are counted down to −12 eV, or −17 for Hf 5d and Zr 4d. A shell may have gaps between its marks, so its centre is a mean and needn't be a level. Weight in a distant band can pull a mark far out, and the centre too.", "Densities of states are of both spins, and are converged to about 5%, except beside narrow peaks and in dips. Those at the Fermi level are averaged over about 0.1 eV, so beside a steep edge they take in its tail.", "The rest of the states lies in shells that aren't named, such as most elements' outer s, or in no orbital, as between the atoms. Most metals' empty p shells aren't projected on, so their neighbours' counts and shares take in part of that weight.", "These states are calculated without spin–orbit coupling, which would split Hf 5d."], "values": {"filled_shells": {"Hf 5d": {"electrons_per_atom": 3.0, "centre_eV": -2.67, "lower_mark_eV": -4.8, "upper_mark_eV": -0.3}, "Zr 4d": {"electrons_per_atom": 3.1, "centre_eV": -2.57, "lower_mark_eV": -4.8, "upper_mark_eV": -0.3}, "Rh 4d": {"electrons_per_atom": 8.3, "centre_eV": -3.32, "lower_mark_eV": -4.5, "upper_mark_eV": -1.8}, "Cu 3d": {"electrons_per_atom": 9.6, "centre_eV": -3.55, "lower_mark_eV": -4.3, "upper_mark_eV": -2.5}}, "states_at_the_fermi_level_per_eV_per_atom": 0.78, "mean_states_per_eV_per_atom_in_ranges_from_the_fermi_level": {"−1.5 to 0 eV": 0.62, "−0.3 to 0 eV": 0.75, "0 to 0.3 eV": 0.74, "0 to 1.5 eV": 1.06}, "shares_at_the_fermi_level_percent": {"Zr 4d": 33, "Hf 5d": 30, "Rh 4d": 16, "Cu 3d": 5, "the rest": 17}, "states_at_the_fermi_level_per_eV_per_atom_of_its_element": {"Hf 5d": 0.93, "Zr 4d": 1.03, "Rh 4d": 0.49, "Cu 3d": 0.15}}, "structure": {"cell": {"a": 6.516}, "sites": [["Hf", "4a", 0, 0, 0], ["Zr", "4b", 0.5, 0.5, 0.5], ["Rh", "4c", 0.25, 0.25, 0.25], ["Cu", "4d", 0.75, 0.75, 0.75]], "relaxed_in": "r²SCAN", "starting_structure": "a calculated one from the Alexandria database"}, "ground_state": {"method": "r²SCAN", "program": "our DFT code", "energy_above_hull_meV_per_atom": 88, "magnetic_order": "none"}, "notes_on_the_results": {"notes": ["Within 1.5 eV of the Fermi level the density of states, per eV and atom and averaged over about 0.1 eV, is highest (1.43) at +1.00 eV. Within 1.5 eV of the Fermi level it is lowest (0.35) at the lower end of that range."]}, "run_times": {"this_property": ["Our DFT code, r²SCAN single point with density of states (4 atoms, 10×10×10 k-mesh, 18×18×18 k-mesh for the density of states): 25 s on 4 vCPUs (AMD EPYC)."]}}